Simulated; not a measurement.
{"formula": "CdFe2O4", "space_group": "Fd-3m", "property": "relaxed structure and ground state", "method": {"name": "r²SCAN+rVV10", "program": "dft", "in_general": "The crystal is relaxed with density functional theory in a plane-wave PAW code, using r²SCAN+rVV10, with spin. That is r²SCAN, a meta-GGA functional, with the nonlocal rVV10 term for dispersion forces. DFT starts from a learned potential's guess (PET-MAD or PET-OMat) where that lies near the starting structure, and from the starting structure too where the guess goes far. A few collinear magnetic orders are tried wherever a moment survives, and the relaxation keeps the starting symmetry unless such an order lowers it. All this is at 0 K, for perfectly ordered crystals, without zero-point energy, spin–orbit coupling or a Hubbard U."}, "structure": {"origin_choice": 2, "cell": {"a": 8.685}, "sites": [["Cd", "8a", 0.125, 0.125, 0.125], ["Fe", "16d", 0.5, 0.5, 0.5], ["O", "32e", 0.2674, 0.2674, 0.2674]], "relaxed_in": "r²SCAN+rVV10", "starting_structure": "a calculated one from the Materials Project", "before_relaxation": {"space_group": "Fd-3m", "origin_choice": 2, "cell": {"a": 8.736}, "sites": [["Cd", "8a", 0.125, 0.125, 0.125], ["Fe", "16d", 0.5, 0.5, 0.5], ["O", "32e", 0.2672, 0.2672, 0.2672]]}}, "values": {"volume_Å3_per_atom": 11.7, "density_g_per_cm3": 5.84, "formation_energy_eV_per_atom": -1.556, "cohesive_energy_eV_per_atom": 4.78, "band_gap_eV": 1.46, "least_direct_gap_eV": 1.52, "magnetic_order": "antiferromagnetic", "net_spin_moment_μB_per_formula_unit": 0.0, "largest_atomic_spin_moment_μB": 3.9}, "notes_on_the_results": {"notes": ["Relaxed CdFe₂O₄: space group Fd-3m, 14 atoms in the primitive cell, 11.70 Å³ per atom, 5.84 g/cm³", "Neighbours: Cd has 4 O at 2.14 Å [CdO₄ tetrahedron]. Fe has 6 O at 2.03 Å [FeO₆ octahedron, angles 81 to 99°]. O has 3 Fe at 2.03 Å and 1 Cd at 2.14 Å. The shortest Fe–Fe distance is 3.07 Å, Cd–Fe 3.60 Å and Cd–Cd 3.76 Å.", "Formation energy: −1.556 eV per atom, from hcp Cd (space group P6_3/mmc), ferromagnetic bcc Fe (space group Im-3m) and O₂ molecules.", "Magnetism: antiferromagnetic, with no net moment. Spins are opposed in 2/3 of the Fe–Fe pairs at 3.07 Å. The spins form (210) layers 1.0 Å apart, two up and two down. The moments within atomic spheres, whose radii are about 0.4 of each atom's shortest bond and so grow with it, are Fe ±3.90, O ±0.09 μB.", "This is the lowest state found from six collinear starts. On the structure relaxed from parallel spins, rougher runs with fewer k-points give the states these energies in meV per Fe, by the share of Fe–Fe pairs that are opposed: this order (2/3 at 3.08 Å and 1/3 at 5.33 Å), −55; 2/3 at 3.08 Å and 2/3 at 5.33 Å, −45; 1/3 at 3.08 Å and 2/3 at 5.33 Å, −36; half at 3.08 Å and half at 5.33 Å, −34; parallel, 0. With each relaxed and with the full k-points, this state lies 59 meV per Fe below parallel spins. The list leaves out the state without moments, which lies at +1602.", "This order strains the crystal by up to 0.9% and shifts atoms by up to 0.01 Å, which is averaged out in the structure above.", "Band gap (r²SCAN+rVV10): 1.46 eV, indirect. The least direct gap is 1.52 eV. That is in the zone of the magnetic cell, which is twice as large as the crystal's primitive cell and folds its bands."]}, "run_times": {"this_calculation": ["r²SCAN+rVV10 single point, 9 runs: from 6 s (14 atoms, 4×4×4 k-mesh, light settings) to 25 s (28 atoms, 32 k-points, spin-polarised, light settings) on 4 vCPUs, summing to 1.9 min.", "r²SCAN+rVV10 single point (28 atoms, 108 k-points, spin-polarised): 17 s on 16 vCPUs (Intel Xeon).", "r²SCAN+rVV10 relaxation, 3 runs: from 6 s (14 atoms, 5×5×5 k-mesh, spin-polarised, 5 steps) to 15 s (28 atoms, 36 k-points, spin-polarised, 6 steps) on 16 vCPUs, summing to 30 s.", "r²SCAN+rVV10 relaxation (14 atoms, 5×5×5 k-mesh, 6 steps): 17 s on 4 vCPUs (AMD EPYC).", "r²SCAN+rVV10 single point with band energies, 3 runs (28 atoms, 108 k-points, spin-polarised): from 38 s (bands at 41 k-points) to 40 s (bands at 12 k-points) on 16 vCPUs, summing to 2.0 min.", "Together these used 53 vCPU-minutes."]}}